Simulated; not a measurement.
{"formula": "Y2O3", "space_group": "Ia-3", "property": "point defect", "of": {"defect": "Be on Y's site", "site": ["Y", "8a", 0, 0, 0]}, "method": {"name": "DD-RSH-CAM supercell at one k-point, with the atoms relaxed from where r²SCAN left them after a search in PBEsol, and corrected for its size, with r²SCAN's changes of energy in a larger supercell of 160 atoms", "program": "VASP 6.6.1, with our DFT code for the band gap and the permittivities, and pydefect 0.10.1 for the correction", "known_error": "Four deep acceptors' levels were 0.4 to 1.2 eV deeper than measured; those tests had no larger supercell and no relaxation in the hybrid. This method failed a later check on impurities of many sorts, though it would have passed without the cases in Ge. It missed 6 of 24 measured levels, and we allowed at most a fifth. With each missed one put at a band edge, it was off by 19% of the gap on average, and a guess of mid-gap by 28%. That leaves out 82 more, which it hadn't settled or hadn't been run for. Of the 17 in hosts other than Ge it missed 3, and was off by 14%, against that guess's 25%."}, "notes": ["This Be has no valence electron left to give once the defect's charge is −1, so at +3 the further holes are on the host's atoms. Only the nearest neighbours are listed, so longer bonds may be left out. An element's sites are numbered in the order in which the structure lists them.", "In our tests on nine oxides of Zn, Cd or main-group metals, DD-RSH-CAM's gap was always wider than the measured one, by 0.7 eV on average. So this gap may be too wide, and levels may lie nearer one edge or both than is given.", "The remaining notes are on the crystal's structure and ground state.", "The gap in r²SCAN is typically 20 to 30% too narrow, by our tests."], "caution": "Some of these results are doubtful; see the notes after them.", "structure": {"cell": {"a": 10.61}, "sites": [["Y", "8a", 0, 0, 0], ["Y", "24d", 0.2826, 0, 0.25], ["O", "48e", 0.0983, 0.1408, 0.6299]], "relaxed_in": "r²SCAN", "starting_structure": "a measured one from the Crystallography Open Database"}, "values": {"host_band_gap_eV": 7.05, "stable_charges": null, "transition_levels": [{"charges": "+3/+2", "above_valence_band_eV": 1.96, "below_conduction_band_eV": 5.09}, {"charges": "+2/0", "above_valence_band_eV": null, "below_conduction_band_eV": null}, {"charges": "0/-1", "above_valence_band_eV": 2.57, "below_conduction_band_eV": 4.49}], "capture_of_a_carrier": {"charge_before": 0, "captures": "electron", "zero_phonon_line_eV": 4.49, "relaxation_energy_eV": 1.45, "mean_phonon_energy_meV": 49, "huang_rhys_factor": 29.7, "classical_barrier_to_nonradiative_capture_eV": 1.6, "emission_peak_if_radiative_eV": 3.04, "emission_width_at_300_K_eV": 0.73}}, "ground_state": {"method": "r²SCAN", "program": "our DFT code", "energy_above_hull_meV_per_atom": 0, "magnetic_order": "none"}, "notes_on_the_results": {"notes": ["Charges from +3 to −1 were calculated, in a supercell of 80 atoms whose images lie 10.6 Å apart. There, at one mean-value k-point, away from Γ, VASP relaxed 66 defect structures with PBEsol, and then, with r²SCAN, the best at each charge that the defect held. A relaxation stops, often at its first step in the second functional, once it is predicted to gain under 4 meV more in the first or 8 meV in the second, and that gain is counted. One that runs out of steps may have up to 50 meV left. The size correction (after Kumagai and Oba) uses a static permittivity of 12.8. Each of two sites of Y had its own search through the charges. The numbers here are for the site Y1, on which the defect costs least in r²SCAN, to within 0.05 eV, at a charge of 0.", "VASP then relaxed the perfect cell and six of the defect's structures in DD-RSH-CAM, on the same lattice. The perfect cell's atoms moved by up to 0.02 Å, which gained 0.07 eV, and the defect's structures were given the same moves beforehand. The valence-band top is the perfect cell's highest level, moved by r²SCAN's step from its k-point to the true top, and the gap of 7.1 eV is DD-RSH-CAM's by our DFT code. DD-RSH-CAM's share of exact exchange falls from 100% at short range to 27% at long range, which is the inverse of the crystal's electronic permittivity, and is half way between at 0.3 Å.", "The study in r²SCAN has these doubts. The closed shell at a charge of +1 came out unstable beside a stable open one, from whose structure it wasn't started. So a lower form or spin of it may have been missed, and its energy and levels aren't settled. By this method a hole also traps itself in the perfect crystal, by 0.51 eV, so no more than the rest of its depth binds it to the defect. The hybrid started only from its structures, so a level beside a charge of +1 isn't settled here either.", "With r²SCAN, VASP also relaxed the states that are stable or nearly so in a larger supercell, of 160 atoms whose images lie 15.0 Å apart, and corrected them likewise. That changed their energies by +0.04 eV at +3, +0.04 eV at +2, −0.05 eV at +1, −0.01 eV at 0 and +0.02 eV at −1. DD-RSH-CAM wasn't run in that cell, and its energies at those charges are given the same changes.", "As the Fermi level rises through the gap, the defect's charge seems to go from +3 to +2, then 0, then −1. (+3/+2) lies 1.96 eV above the valence-band top and 5.09 eV below the conduction-band bottom. (+2/0) isn't settled, and came out 2.03 eV above the valence-band top and 5.02 eV below the conduction-band bottom. It takes more than one electron at once (negative U), and there the charge +1 lies 0.26 eV higher. (0/−1) lies 2.57 eV above the valence-band top and 4.49 eV below the conduction-band bottom.", "Counting from the valence-band top, the study from r²SCAN's energies, in HSE06's gap of 5.7 eV, has (+3/+2) at 0.72 eV; (+2/0) unsettled at 0.89 eV; (0/−1) at 1.53 eV. That puts (+3/+2) 4.93 eV and (0/−1) 4.12 eV below HSE06's conduction-band bottom. That study's energy at a charge of 0 isn't plain r²SCAN's, whose self-interaction tends to spread a carrier. The trapped hole's energy is taken from its orbital, as calculated in the same structure without that carrier. Not all of that study's levels are settled.", "At a charge of −1, it has 3 O at 1.58 to 1.61 Å, where Y had 6 O at 2.28 Å (of which 3 O are now 3.37 to 3.54 Å away), and lies 1.1 Å off the site. At a charge of 0, with one unpaired electron and 86% of the atoms' spin on one O, it has 3 O at 1.59 Å, where Y had 6 O at 2.28 Å (of which 3 O are now 3.37 to 3.46 Å away), and lies 1.1 Å off the site. At a charge of +2, with one unpaired electron and 89% of the atoms' spin on two O, it has 4 O at 1.62 to 1.90 Å, where Y had 6 O at 2.28 Å (of which 2 O are now 2.75 to 3.31 Å away), and lies 1.0 Å off the site, and one O atom has moved 1.8 Å towards the defect's site, and two O have formed a bond of 1.31 Å. At a charge of +3, it has 4 O at 1.63 to 1.96 Å, where Y had 6 O at 2.28 Å (of which 2 O are now 2.77 to 2.80 Å away), and lies 0.9 Å off the site, and one O atom has moved 2.1 Å towards the defect's site, and two O have formed a bond of 1.42 Å.", "At a charge of +1 it can rearrange, but the best such structure that was found misses being stable by 0.26 eV where it comes nearest: it has 4 O at 1.69 to 1.78 Å, where Y had 6 O at 2.28 Å (of which 2 O are now 2.61 to 3.51 Å away), and lies 0.8 Å off the site, and one O atom has moved 2.0 Å off its site, and two O have formed a bond of 1.47 Å.", "The defect's own relaxation in DD-RSH-CAM gained 0.20 eV at +3, 0.38 eV at +2, 0.11 eV at +1, 0.22 eV at 0 and 0.05 eV at −1. With self-interaction taken out, the study in r²SCAN traps a hole 1.53 eV from the valence-band top, at a charge of 0. Methods can differ by half an eV or more on such a carrier, even on one structure.", "At a charge of 0 the defect can capture an electron from the conduction-band bottom, which frees 4.49 eV. The atoms then move, by 2.7 amu^½ Å in mass-weighted distance, and give 1.45 eV to phonons, so the emission peaks at 3.04 eV. Of that relaxation, 0.34 eV is the correction for the cell's size, mostly for the ions' polarisation beyond it. The motion and its forces are only those within the cell. By the forces that set off that motion, the phonons' mean energy is 49 meV, and so the Huang–Rhys factor is 30. That makes the band 0.63 eV wide at half its height in the cold, and 0.73 eV at 300 K. The two states' parabolas cross 1.6 eV up, which is the classical barrier to capture without light. Any error in DD-RSH-CAM's gap passes into these energies. Stiff modes rule the phonons' mean energy, so the Huang–Rhys factor is a lower bound. This hybrid's light wasn't checked against measurement.", "The levels on the other site are only for information, and are from r²SCAN's energies in the first supercell, counted from HSE06's valence-band top. On Y2 it costs 0.06 eV more in mid-gap, and has (+3/+2) at 0.73 eV; (+2/0) unsettled at 1.03 eV; (0/−1) at 1.54 eV.", "This defect has no settled list of stable charges in r²SCAN, HSE06 or DD-RSH-CAM, so the functionals aren't compared on those, or on whether it has donor or acceptor levels. Of the levels that can be compared, (+3/+2) differs most: r²SCAN, HSE06 and DD-RSH-CAM put it 13%, 17% and 28% of the way up their gaps, and differ by 15% of the gap. Levels that aren't settled in r²SCAN, HSE06 or DD-RSH-CAM are left out of this comparison, and the functionals may differ more on those. These results aren't independent: each hybrid starts from r²SCAN's structures and spins and tries no other charge, and r²SCAN takes HSE06's band edges.", "Across a series of dopants on Y's site in this crystal, r²SCAN, HSE06 and DD-RSH-CAM mostly agree on the trend of the levels that all three give as values. Among 10 dopants, 11 pairs of those levels have the same charges and lie at least 5% of the gap apart in some functional, and all three put 9 of these pairs in the same order. That leaves out any level that one of them doesn't settle, on which they may agree less. On whether a dopant can turn positive, negative, both or neither anywhere in the gap, they agree for 6 of the 8 whose stable charges all three give.", "The remaining notes are on the crystal's structure and ground state.", "Only estimates put some other structures of this formula higher, so one may still be lower. They rest partly on a stored DFT result in ABINIT's r²SCAN, shifted by a fit to the scale of our DFT code's r²SCAN, and partly on structures that a learned potential relaxed, and DFT didn't."]}, "run_times": {"this_property": ["Our DFT code, r²SCAN DFPT permittivity and Born charges with their ground state (40 atoms, 3×3×3 k-mesh, further k-points of its own for the field's response): 73 s on 4 vCPUs (AMD EPYC 9R45).", "Our DFT code, RPA@r²SCAN dielectric matrix at one q-point with its ground state (40 atoms, 1 k-point, 2,492 empty bands, 100 eV screening cutoff): 53 s on 16 vCPUs (AMD EPYC).", "Our DFT code, DD-RSH-CAM single point (40 atoms, 2×2×2 k-mesh): 71 s on 16 vCPUs (AMD EPYC).", "Our DFT code, DD-RSH-CAM's screened stand-in single point with band energies (40 atoms, 2×2×2 k-mesh, bands at 2 k-points): 2.0 min on 16 vCPUs (AMD EPYC).", "Our DFT code, r²SCAN single point (40 atoms, 3×3×3 k-mesh): 11 s on 4 vCPUs (Intel Xeon 6975P-C).", "Our DFT code, HSE06 single point with band energies (40 atoms, 2×2×2 k-mesh, bands at 2 k-points): 1.7 min on 16 vCPUs (AMD EPYC).", "Our DFT code, r²SCAN single point with band energies (40 atoms, 32 k-points, bands at 4 k-points): 79 s on 4 vCPUs (AMD EPYC 7R43).", "Our DFT code, r²SCAN DFPT Γ-point phonons, permittivity and Born charges with their ground state (40 atoms, 3×3×3 k-mesh, further k-points of its own for the field's response): 6 s on one H100 GPU.", "pydefect, finite-size charge corrections, 104 runs: 2 to 5 s each on 4 vCPUs, summing to 4.5 min.", "Its runs, timed or not, include those on the perfect crystal, and the semilocal search for the defect's structures."]}}